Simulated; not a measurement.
{"formula": "Y5Ni2Si", "space_group": "I4/mcm", "property": "electric field gradients and quadrupole couplings", "method": {"name": "r²SCAN", "program": "our DFT code", "known_error": "In our tests on 74 crystals, 83 quadrupole couplings of various elements lay typically 10% from the measured ones, and within 25% four times in five, though small ones can be far off."}, "notes": ["The gradients are for atoms at rest. Vzz is the tensor's principal value of largest size. A coupling is the size of eQVzz/h, for the isotope's tabulated quadrupole moment Q (Stone, IAEA, INDC(NDS)-0833, 2021). A site's number counts its element's sites in the structure's order.", "The gradient at Ni is less sure than the known error says. In our repeats of gradients over 0.3 × 10²¹ V/m² that passed our other checks, our DFT code's and VASP's sizes differed by over a quarter at 17 of 48 sites of Ni and 12 of 44 of Ir, against 4% of all others."], "caution": "Some of these results are doubtful; see the notes after them.", "structure": {"cell": {"a": 7.54, "c": 12.993}, "sites": [["Y", "4c", 0, 0, 0], ["Y", "16l", 0.1625, 0.6625, 0.1417], ["Ni", "8h", 0.375, 0.875, 0], ["Si", "4a", 0, 0, 0.25]], "relaxed_in": "r²SCAN", "starting_structure": "a calculated one from the Alexandria database"}, "values": {"sites": {"Y1": {"Vzz_1e21_V_per_m2": 1.15, "asymmetry": 0.0}, "Y2": {"Vzz_1e21_V_per_m2": 2.16, "asymmetry": 1.0}, "Ni": {"Vzz_1e21_V_per_m2": -4.12, "asymmetry": 0.55, "Vzz_axis": "at right angles to c (towards a neighbouring Ni)", "isotope": "61Ni", "quadrupole_coupling_size_MHz": 16.1, "highest_NQR_line_MHz": 8.47}, "Si": {"Vzz_1e21_V_per_m2": -0.47, "asymmetry": 0.0}}}, "ground_state": {"method": "r²SCAN", "program": "our DFT code", "energy_above_hull_meV_per_atom": 40, "magnetic_order": "none"}, "notes_on_the_results": {"notes": ["By Löwdin's projections, Ni's d orbitals hold 8.87 electrons, and dxy + dx²−y² − (dxz + dyz)/2 − dz² is +0.02, with z along the axis of Vzz. These counts move charge from anions to cations, so they compare only between sites with like neighbours, and to about 0.03 electron. A positive imbalance makes Vzz more positive, but uneven p orbitals, which aren't counted, often outweigh it.", "At Y1, Y2 and Si, a coarser mesh of k-points may change the gradient by up to a quarter, or by 0.04 × 10²¹ V/m² where it is small.", "Where the asymmetry is near 1, Vzz's sign and axis say little."]}, "run_times": {"this_property": ["Our DFT code, r²SCAN single point with electric field gradients (16 atoms, 600 k-points): 14 s on 16 vCPUs (AMD EPYC).", "Our DFT code, r²SCAN single point with electric field gradients (16 atoms, 245 k-points): 34 s on 4 vCPUs (AMD EPYC).", "Our DFT code, r²SCAN single point (16 atoms, 245 k-points): 40 s on 4 vCPUs (AMD EPYC).", "Together these used 8.7 vCPU-minutes."]}}